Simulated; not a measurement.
{"formula": "Mn5Si3", "space_group": "I4mm", "property": "altermagnetism and spin splitting", "method": {"name": "r²SCAN", "program": "dft", "known_error": "Its classing of a given order agreed with a second analysis for all 137 antiferromagnets in our tests, so it is as sure as the calculated order and structure."}, "notes": ["These values belong to the calculated collinear order, which may well not be the real one, and another order would have others.", "The remaining notes are on the crystal's structure and ground state.", "r²SCAN can give a metal moments that are too large, or that the real one lacks, and can choose the wrong order."], "caution": "The crystal's structure or ground state is in some doubt; see the notes after the results.", "structure": {"cell": {"a": 5.178, "c": 7.163}, "sites": [["Mn", "2a", 0, 0, 0], ["Mn", "8c", 0.2466, 0.2466, 0.2654], ["Si", "2a", 0, 0, 0.5201], ["Si", "4b", 0, 0.5, 0.0201]], "relaxed_in": "r²SCAN", "starting_structure": "a calculated one from the Alexandria database"}, "values": {"is_altermagnet": false, "largest_spin_moment_within_a_sphere_μB": 2.94}, "measured": ["Measured on Mn5Si3 (P63/mcm): ordered moment 2.3 μB (for Mn, the largest of the sites' moments)."], "ground_state": {"method": "r²SCAN", "program": "dft", "energy_above_hull_meV_per_atom": 139, "magnetic_order": "antiferromagnetic", "kind_of_order_is_decided_in_this_method": false}, "notes_on_the_results": {"notes": ["In the calculated order, spins are opposed in all of the Mn1–Mn2 pairs at 2.50 Å and in none of the Mn2–Mn2 pairs at 2.55 Å. An element's sites are numbered as they come in the structure. The real crystal's pattern can be another.", "It isn't an altermagnet, since a translation takes one spin's atoms to the other's, which makes the two spins' bands the same at every k-point. None of the orders that were searched is one.", "The remaining notes are on the crystal's structure and ground state.", "The crystal's relaxation began in space group Im-3m with 8 atoms in the primitive cell, and didn't keep that symmetry.", "The crystal lies 139 meV per atom above another structure of this formula, a measured one (COD 9016260) in space group P6_3/mcm.", "The magnetic order is undecided, since the lowest states are too close to rank with confidence."]}}